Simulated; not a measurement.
{"formula": "MnAl3", "space_group": "I4/mmm", "property": "Bader charges", "method": {"name": "r²SCAN, with Bader's analysis of the density", "program": "our DFT code", "known_error": "In our tests on over 100 crystals, our DFT code's and VASP's mean charges of an element differed by 0.01 e in the median, and by about 0.3 e at most, in perchlorates, where our DFT code's match a calculation with all the electrons."}, "notes": ["Sites are numbered by element in the order of the structure's list, and are given only where an element's atoms differ by 0.05 e or more.", "A Bader charge is not an oxidation state: in a salt it's usually smaller, and in an alloy it also counts how the atoms share the space.", "Our own script averages the atoms' charges, and gives any maximum of the density on a bond between two like atoms of a non-metal or metalloid to those atoms.", "Electrons between the atoms, as in an electride, count as an atom's unless the density has a maximum there.", "The remaining notes are on the crystal's structure and ground state.", "r²SCAN can give a metal moments that are too large, or that the real one lacks, and can choose the wrong order."], "values": {"mean_charges_e": {"Mn": -0.8, "Al": 0.27}, "charges_of_unlike_sites_e": {"Al1": 0.32, "Al2": 0.24}, "mean_basin_volumes_Å3": {"Mn": 17.1, "Al": 13.4}}, "structure": {"cell": {"a": 3.827, "c": 7.852}, "sites": [["Mn", "2a", 0, 0, 0], ["Al", "2b", 0, 0, 0.5], ["Al", "4d", 0, 0.5, 0.25]], "relaxed_in": "r²SCAN", "starting_structure": "a calculated one from the Open Quantum Materials Database"}, "ground_state": {"method": "r²SCAN", "program": "our DFT code", "energy_above_hull_meV_per_atom": 4, "magnetic_order": "antiferromagnetic"}, "run_times": {"this_property": ["Our DFT code, r²SCAN single point with Bader charges (8 atoms, 810 k-points, spin-polarised): 34 s on 4 vCPUs (AMD EPYC)."]}}